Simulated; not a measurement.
{"formula": "ZrP2S6", "space_group": "R3", "property": "one free layer's structure and bands, and the energy to peel it off the crystal", "method": {"name": "r²SCAN+rVV10, with HSE06 for the gap that is marked so", "program": "dft", "known_error": "In our tests its exfoliation energies lay within the wide scatter of measurements for three crystals and 35% under the one measurement for a fourth, the gaps of 11 monolayers were on average a fifth narrower than tunnelling spectra give on a substrate (which itself narrows them), and the ionisation energies of three dichalcogenides were within 0.15 eV of the usual values on a substrate, so that with the narrow gaps their affinities came out 0.4 to 0.6 eV too large, while wide-gap BN's ionisation energy was 1.5 eV too small. Those tests were all without HSE06."}, "notes": ["The layer's values leave out spin–orbit coupling.", "The shortest contact between the crystal's layers is S–S.", "The layer was relaxed with about 14 Å of vacuum between its images, keeping its symmetry, and wasn't tested for distortions or unstable vibrations. Its cell is converged to about 0.3% by its stress, with any steps made between relaxations in fixed cells.", "The space group and the ground state are the bulk crystal's, as are the sizes of the errors in the later notes, though their warnings about the method hold for the layer too.", "The remaining notes are on the crystal's structure and ground state.", "The gap in r²SCAN+rVV10 is typically 20 to 30% too narrow, by our tests."], "caution": "Some of these results are doubtful; see the notes after them.", "values": {"exfoliation_energy_meV_per_Å2": 14.6, "exfoliation_energy_meV_per_atom": 53, "layer_band_gap_eV": 2.31, "layer_gap_is_direct": null, "layer_least_direct_gap_eV": 2.36, "layer_least_direct_gap_at": "a point 0.9 of the way from Γ to K", "layer_band_gap_hse06_eV": 2.93, "layer_ionisation_energy_eV": 6.81, "layer_electron_affinity_eV": 4.5, "layer_magnetic_order": "none", "layer_thickness_between_outermost_nuclei_Å": 3.32, "layer_strain_when_freed_percent": 0.3, "layer_spacing_in_the_crystal_Å": 6.46, "shortest_contact_between_layers_Å": 3.72}, "structure": {"free_layer": {"layer_group_in_its_standard_setting": "p312", "cell": {"a": 6.183, "b": 6.183, "gamma": 120.0}, "columns": ["element", "x", "y", "height_Å"], "atoms": [["Zr", 0.0, 0.0, 0.0], ["P", 0.3333, 0.6667, -1.095], ["P", 0.3333, 0.6667, 1.095], ["S", 0.0372, 0.7014, -1.661], ["S", 0.2986, 0.3358, -1.661], ["S", 0.6642, 0.9628, -1.661], ["S", 0.0372, 0.3358, 1.661], ["S", 0.2986, 0.9628, 1.661], ["S", 0.6642, 0.7014, 1.661]], "relaxed_in": "r²SCAN+rVV10"}, "bulk_crystal": {"cell": {"a": 6.161, "c": 19.388}, "sites": [["Zr", "3a", 0, 0, 0], ["P", "3a", 0, 0, 0.2763], ["P", "3a", 0, 0, 0.3894], ["S", "9b", 0.0316, 0.3372, 0.0848], ["S", "9b", 0.0341, 0.699, 0.9143]], "relaxed_in": "r²SCAN+rVV10", "starting_structure": "a calculated one from the Alexandria database"}}, "ground_state": {"method": "r²SCAN+rVV10", "program": "dft", "energy_above_hull_meV_per_atom": 11, "magnetic_order": "none"}, "notes_on_the_results": {"notes": ["The layer's gap comes out indirect, with its valence top at K and its conduction bottom at a point 0.8 of the way from Γ to K, but by under 0.1 eV, too little for the method to settle.", "In HSE06, by the DFT code, at the same positions and without spin–orbit coupling, the layer's gap is 2.93 eV, direct or nearly so. The crystal's gap in HSE06 is 2.72 eV.", "The remaining notes are on the crystal's structure and ground state.", "The crystal lies 11 meV per atom above another structure of this formula, one from the Materials Project in space group P4_2/m."]}, "run_times": {"this_property": ["r²SCAN+rVV10 single point, 8 runs (9 atoms): from 5 s (16 k-points, cell with vacuum) to 10 s (80 k-points) on 4 vCPUs (AMD EPYC), summing to 61 s.", "r²SCAN+rVV10 relaxation in a fixed cell, 3 runs (9 atoms, 16 k-points, cell with vacuum, 5 steps): 11 to 14 s each on 4 vCPUs (AMD EPYC), summing to 38 s.", "r²SCAN+rVV10 single point with band energies, 2 runs (9 atoms, 16 k-points, cell with vacuum): 13 s (bands at 18 k-points) and 14 s (bands at 25 k-points) on 4 vCPUs (AMD EPYC).", "HSE06 single point with band energies (9 atoms, 32 k-points, bands at 3 k-points, cell with vacuum): 38 s on 32 vCPUs (Intel Xeon).", "HSE06 single point with band energies (9 atoms, 4×4×4 k-mesh, bands at 2 k-points): 26 s on 16 vCPUs (AMD EPYC).", "Together these used 36 vCPU-minutes."]}}